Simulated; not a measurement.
{"formula": "RbLuMnTe3", "space_group": "Cmcm", "property": "orbital make-up of the electronic states", "method": {"name": "r²SCAN+rVV10, with Löwdin's projections of the states", "program": "our DFT code", "known_error": "In our tests on 61 crystals, our DFT code and VASP agreed within 0.05 eV on a centre and 1 point on a share nine times in ten, but another choice of orbitals often changes a share by 10 to 60% of itself, and typically moves a centre by 0.1 eV, or by 0.3 for an early metal's d and 0.7 for a metal's p."}, "notes": ["Our DFT code projects the states on free atoms' orbitals, made orthogonal by Löwdin's method, and our own script averages over energy, so counts and shares are approximate.", "A shell's centre is the mean energy of the middle 80% of its filled states, over all its element's atoms, and its marks are the means around their 10% and 90% points. Its count includes its share of the bonds, so a formally empty shell has one too.", "Energies are from the valence-band top, and states are counted down to −12 eV, or −17 for Rb 4p, Lu 5d, Te 5s and Te 5p. A shell may have gaps between its marks, so its centre is a mean and needn't be a level. Weight in a distant band can pull a mark far out, and the centre too.", "The shares of the highest filled and the lowest empty state are means over any states that are degenerate with them. Those within 0.3 eV can differ, since a flatter band nearby can outweigh that state.", "The rest of the states lies in shells that aren't named, such as most elements' outer s, or in no orbital, as between the atoms. Most metals' empty p shells aren't projected on, so their neighbours' counts and shares take in part of that weight.", "The d shell of Lu is wide enough to take in part of the neighbours' states, so its weight in the filled states can be too high.", "r²SCAN puts Lu's filled 4f levels too high, so their centre is too shallow.", "These states are calculated without spin–orbit coupling, which would split Lu 4f, Rb 4p and Te 5p.", "The remaining notes are on the crystal's structure and ground state.", "Without a U, the gap in r²SCAN+rVV10 of a compound with moments on an open d shell can be several times too narrow.", "With spin–orbit coupling a gap in r²SCAN+rVV10 is usually too narrow, so it needn't be nearer the real one than the gap without.", "r²SCAN+rVV10 can choose the wrong magnetic order, or give one to a crystal that really has none."], "caution": "The crystal's structure or ground state is in some doubt; see the notes after the results.", "values": {"filled_shells": {"Rb 4p": {"electrons_per_atom": 6.0, "centre_eV": -11.09, "lower_mark_eV": -11.3, "upper_mark_eV": -10.6}, "Lu 5d": {"electrons_per_atom": 2.0, "centre_eV": null, "lower_mark_eV": null, "upper_mark_eV": -0.9}, "Lu 4f": {"electrons_per_atom": 14.0, "centre_eV": -4.92, "lower_mark_eV": -4.9, "upper_mark_eV": -4.9}, "Mn 3d": {"electrons_per_atom": 5.4, "centre_eV": -2.88, "lower_mark_eV": -3.7, "upper_mark_eV": -1.0}, "Te 5s": {"electrons_per_atom": 1.8, "centre_eV": -10.41, "lower_mark_eV": -11.3, "upper_mark_eV": -8.6}, "Te 5p": {"electrons_per_atom": 4.8, "centre_eV": -1.93, "lower_mark_eV": -3.7, "upper_mark_eV": -0.5}}, "shares_within_0.3_eV_of_the_valence_band_top_percent": {"Te 5p": 78, "Mn 3d": 15, "Lu 5d": 4, "the rest": 3}, "shares_within_0.3_eV_of_the_conduction_band_bottom_percent": {"Mn 3d": 48, "Lu 5d": 34, "Te 5p": 8, "the rest": 9}, "shares_of_the_highest_filled_state_percent": {"Te 5p": 78, "Mn 3d": 18, "Lu 5d": 2, "the rest": 2}, "shares_of_the_lowest_empty_state_percent": {"Lu 5d": 46, "Mn 3d": 28, "Te 5p": 5, "the rest": 21}}, "structure": {"cell": {"a": 4.354, "b": 15.993, "c": 11.491}, "sites": [["Rb", "4c", 0, 0.2527, 0.25], ["Lu", "4a", 0, 0, 0], ["Mn", "4c", 0, 0.5387, 0.25], ["Te", "4c", 0, 0.9355, 0.25], ["Te", "8f", 0, 0.3727, 0.5521]], "relaxed_in": "r²SCAN+rVV10", "starting_structure": "a calculated one, made by putting other elements into a structure from the Materials Project or the Crystallography Open Database and relaxing it with the learned potential PET-OMat"}, "ground_state": {"method": "r²SCAN+rVV10", "program": "our DFT code", "energy_above_hull_meV_per_atom": 0, "magnetic_order": "antiferromagnetic"}, "notes_on_the_results": {"notes": ["Part of Lu 5d lies far down, among the s bands, which pull its lower mark down to −10.0 eV, and can pull its centre too, which comes out at −2.89 eV, so neither is given as a value.", "The highest energy at which Rb 4p holds most of the states is −10.80 eV, with no empty range between that and the next filled states.", "The remaining notes are on the crystal's structure and ground state.", "The ground state's band edges weren't searched for again with spin–orbit coupling, so its gap with that may be too wide."]}, "run_times": {"this_property": ["Our DFT code, r²SCAN+rVV10 single point with density of states (24 atoms, 36 k-points, 245-point k-mesh for the density of states, spin-polarised): 4.5 min on 16 vCPUs (Intel Xeon)."]}}